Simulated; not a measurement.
{"formula": "CsAcPo2", "space_group": "R-3m", "property": "relaxed structure and formation energy", "method": {"name": "r²SCAN+rVV10", "program": "our DFT code", "known_error": "On compounds with a large volume per atom in our tests, it missed measured formation enthalpies by 0.06 eV per atom and volumes by 1.7% on average."}, "notes": ["A learned potential took the relaxation's first steps, and DFT finished it. No distortion of lower symmetry was looked for, except any that an order of spins or orbitals brings, so the crystal may be unstable against one.", "The values with spin–orbit coupling rest on a further run, with no atom moved. All the others leave it out. In our tests on six compounds, our DFT code and VASP differed by 0.01 eV per atom on average in the coupling's effect on the formation energy.", "The hull is built from a list of measured and predicted phases of these elements, in the same method. Most of those were relaxed by a learned potential and then loosely by DFT, which in a few left the potential's cell as it was.", "Without spin–orbit coupling, which lowers free atoms of Tl, Pb, Bi and Po, the cohesive energy is too high.", "The density takes Po's mass number as 209.", "The formation energy is relative to bcc Cs, fcc Ac and simple cubic Po.", "Our list of phases has no other structure of this formula, so none was compared.", "Nearly all the compounds of Po from which the hull is built are copies of like elements' compounds, so a missing competing phase is likelier than usual.", "Without spin–orbit coupling, the gap in r²SCAN+rVV10 of a compound of Pb, Bi or Po can be far wider than the real one, as it is in PbTe and Bi₂Te₃.", "With spin–orbit coupling a gap in r²SCAN+rVV10 is usually too narrow, so it needn't be nearer the real one than the gap without."], "values": {"formation_energy_eV_per_atom": -1.527, "energy_above_hull_meV_per_atom": 0, "cohesive_energy_eV_per_atom": 3.9, "band_gap_eV": 1.9, "gap_is_direct": false, "least_direct_gap_eV": 2.28, "density_g_per_cm3": 6.71, "volume_Å3_per_atom": 48.11, "magnetic_order": "none", "formation_energy_with_spin_orbit_eV_per_atom": -1.434, "band_gap_with_spin_orbit_eV": 1.18, "least_direct_gap_with_spin_orbit_eV": 1.62, "dimensions_of_bonding": 3, "is_polar": false, "nearest_neighbours_Å": {"Ac–Po": 3.42, "Cs–Po": 3.89}, "neighbours": {"Cs": "6 Po at 3.89 Å [octahedron, angles 79 to 101°]", "Ac": "6 Po at 3.42 Å [octahedron]", "Po": "3 Ac at 3.42 Å and 3 Cs at 3.89 Å"}, "lowest_mixture_of_other_formulas": [{"formula": "Ac2Po3", "space_group": "I-42d", "share_of_atoms": 0.625, "formation_energy_eV_per_atom": -1.597, "structure_is_by_analogy": true}, {"formula": "Cs2Po", "space_group": "P6_3/mmc", "share_of_atoms": 0.375, "formation_energy_eV_per_atom": -1.135, "structure_is_by_analogy": true}], "energy_above_that_mixture_meV_per_atom": -103}, "structure": {"cell": {"a": 4.953, "c": 27.177}, "sites": [["Cs", "3a", 0, 0, 0], ["Ac", "3b", 0, 0, 0.5], ["Po", "6c", 0, 0, 0.236]], "relaxed_in": "r²SCAN+rVV10", "before_relaxation": {"source": "a guess, made by putting other elements into another crystal's structure, with its cell estimated from like compounds, by learned potentials and a fit to DFT's volumes", "space_group": "R-3m", "cell": {"a": 4.991, "c": 26.838}, "sites": [["Cs", "3a", 0, 0, 0], ["Ac", "3b", 0, 0, 0.5], ["Po", "6c", 0, 0, 0.2369]]}}, "repeats": [{"of": "relaxation and ground state", "report": ["VASP relaxed CsAcPo₂ again in r²SCAN+rVV10, from our DFT code's structure but with its own starting spins, with VASP's own PAW files and energies of the elements. Our DFT code's values are in brackets.", "It has space group R-3m, with a = 4.956 Å (4.953 Å), c = 27.167 Å (27.177 Å), and no atom shifted by more than 0.002 Å within the cell.", "Formation energy: −1.534 eV per atom (−1.527).", "Volume: 48.16 Å³ per atom (48.11).", "Gap: 1.92 eV (1.90)."], "run_times": {"this_calculation": ["The learned potential PET-OMat, finite-difference Hessian to precondition DFT's relaxation, 2 runs (4 atoms): 11 to 12 s each on 4 vCPUs (AMD EPYC)."]}}], "notes_on_the_results": {"notes": ["The relaxed crystal is itself among the listed phases, one built by analogy with a form of CsNdTe₂.", "Polonium and actinium have no stable isotopes, so this crystal is radioactive.", "No moments survive from a start with parallel spins.", "The band gap is indirect, from Γ to the zone-boundary point k = (0, 0.5, 1). The least direct gap lies at the zone-boundary point k = (0, 0.5, 1). Here k is in the reciprocal axes of the conventional cell."]}, "run_times": {"relaxation_and_ground_state": ["The learned potential PET-MAD, first guess at the structure, which DFT may not use (4 atoms): 8 s on 4 vCPUs (AMD EPYC).", "Our DFT code, r²SCAN+rVV10 single point, 2 runs (4 atoms): 15 s (32 k-points) and 34 s (50 k-points, spin-polarised) on 4 vCPUs (Intel Xeon).", "Our DFT code, r²SCAN+rVV10 relaxation, 2 runs (4 atoms): 1.9 min (242 k-points, 6 steps) and 3.2 min (50 k-points, 14 steps) on 4 vCPUs (Intel Xeon).", "Our DFT code, r²SCAN+rVV10 single point with band energies, 2 runs (4 atoms, 50 k-points): 18 s (bands at 22 k-points) and 23 s (bands at 57 k-points) on 4 vCPUs (Intel Xeon).", "Our DFT code, r²SCAN+rVV10+SOC single point with band energies (4 atoms, 32 k-points, bands at 10 k-points): 1.7 min on 4 vCPUs (Intel Xeon).", "Our DFT code, r²SCAN+rVV10+SOC single point with band energies (4 atoms, 32 k-points, with a search for the band edges over many further k-points): 1.9 min on 16 vCPUs (Intel Xeon).", "Together these used 64 vCPU-minutes."]}}